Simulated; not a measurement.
{"formula": "Ca3Mg3In8", "space_group": "Immm", "property": "relaxed structure and formation energy", "method": {"name": "r²SCAN", "program": "dft", "known_error": "On alloys and other crystals with few anions or none in our tests, it missed measured formation enthalpies by 0.05 eV per atom and volumes by 1.5% on average. Its competing phases and elements may have used any of our builds. Put on one zero, their energies agreed within 0.13 meV per atom in nine of ten, but about one magnetic run in fifty ended in another state."}, "notes": ["A learned potential took the relaxation's first steps, and DFT finished it. No distortion of lower symmetry was looked for, except any that an order of spins or orbitals brings, so the crystal may be unstable against one.", "The hull is built from a list of measured and predicted phases of these elements, in the same method. Most of those were relaxed by a learned potential and then loosely by DFT, which in a few left the potential's cell as it was.", "The states at the Fermi level are averaged over about 0.1 eV.", "A label such as Ca1 counts that element's sites, in the structure's order.", "The formation energy is relative to fcc Ca, hcp Mg and tetragonal In.", "Our list of phases has no other structure of this formula, so none was compared."], "structure": {"cell": {"a": 4.724, "b": 10.886, "c": 14.101}, "sites": [["Ca", "2a", 0, 0, 0], ["Ca", "4i", 0, 0, 0.2943], ["Mg", "2d", 0.5, 0, 0.5], ["Mg", "4h", 0, 0.1835, 0.5], ["In", "8l", 0, 0.2903, 0.1422], ["In", "8l", 0, 0.3687, 0.3475]], "relaxed_in": "r²SCAN", "before_relaxation": {"source": "a calculated one from the Alexandria database", "space_group": "Immm", "cell": {"a": 4.859, "b": 10.829, "c": 14.013}, "sites": [["Ca", "2a", 0, 0, 0], ["Ca", "4i", 0, 0, 0.2891], ["Mg", "2d", 0.5, 0, 0.5], ["Mg", "4h", 0, 0.1704, 0.5], ["In", "8l", 0, 0.2908, 0.1423], ["In", "8l", 0, 0.3667, 0.3513]]}}, "values": {"formation_energy_eV_per_atom": -0.389, "energy_above_hull_meV_per_atom": 40, "cohesive_energy_eV_per_atom": 2.57, "band_gap_eV": 0.0, "states_at_fermi_level_per_eV_per_atom": 0.31, "unenhanced_sommerfeld_coefficient_mJ_per_K2_per_mol_of_atoms": 0.74, "density_g_per_cm3": 5.09, "volume_Å3_per_atom": 25.9, "magnetic_order": "none", "dimensions_of_bonding": 3, "is_polar": false, "nearest_neighbours_Å": {"In–In": 2.86, "Mg–In": 2.95, "Ca–In": 3.4}, "neighbours": {"Ca1": "12 In (8 at 3.50 and 4 at 3.74 Å) and 2 Ca at 4.15 Å", "Ca2": "12 In (8 at 3.40 to 3.41 and 4 at 3.82 to 4.08 Å), 4 Mg (2 at 3.52 and 2 at 3.74 Å) and 1 Ca at 4.15 Å", "Mg1": "4 In at 3.04 Å, 4 Mg at 3.09 Å and 4 Ca at 3.74 Å [cuboctahedron]", "Mg2": "6 In (2 at 2.95 and 4 at 3.11 Å), 2 Mg at 3.09 Å and 2 Ca at 3.52 Å", "In1": "3 In (2 at 2.93 and 1 at 3.02 Å), 3 Mg (1 at 3.04 and 2 at 3.11 Å) and 4 Ca (2 at 3.40, 1 at 3.74 and 1 at 3.82 Å)", "In2": "4 In (1 at 2.86, 2 at 2.93 and 1 at 3.02 Å), 1 Mg at 2.95 Å and 4 Ca (2 at 3.41 and 2 at 3.50 Å)"}, "lowest_mixture_of_other_formulas": [{"formula": "CaIn2", "space_group": "P6_3/mmc", "share_of_atoms": 0.643, "formation_energy_eV_per_atom": -0.594, "structure_is_from": "the Materials Project"}, {"formula": "Mg2In", "space_group": "P-62m", "share_of_atoms": 0.214, "formation_energy_eV_per_atom": -0.13, "structure_is_from": "the Materials Project"}, {"formula": "MgIn", "space_group": "P4/mmm", "share_of_atoms": 0.143, "formation_energy_eV_per_atom": -0.136, "structure_is_from": "the Materials Project"}], "energy_above_that_mixture_meV_per_atom": 40}, "notes_on_the_results": {"notes": ["No moments survive from a start with parallel spins."]}, "run_times": {"relaxation_and_ground_state": ["The learned potential PET-MAD, first guess at the structure, which DFT may not use (14 atoms): 10 s on 4 vCPUs (AMD EPYC).", "r²SCAN single point, 2 runs (14 atoms): 21 s (96 k-points, light settings) and 41 s (45 k-points, spin-polarised) on 4 vCPUs (Intel Xeon).", "r²SCAN single point, 2 runs (14 atoms): 7 s (288 k-points) and 9 s (96 k-points, spin-polarised, light settings) on 16 vCPUs (AMD EPYC).", "r²SCAN relaxation, 2 runs (14 atoms): 12 s (135 k-points, 6 steps) and 13 s (288 k-points, 4 steps) on 16 vCPUs (AMD EPYC).", "r²SCAN single point with band energies (14 atoms, 135 k-points, bands at 118 k-points): 15 s on 16 vCPUs (AMD EPYC).", "Together these used 20 vCPU-minutes."]}}